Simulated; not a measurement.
{"formula": "C6H6KNaO7", "space_group": "P-1", "property": "Bader charges", "method": {"name": "r²SCAN+rVV10, with Bader's analysis of the density", "program": "our DFT code", "known_error": "In our tests on over 100 crystals, our DFT code's and VASP's mean charges of an element differed by 0.01 e in the median, and by about 0.3 e at most, in perchlorates, where our DFT code's match a calculation with all the electrons."}, "notes": ["Sites are numbered by element in the order of the structure's list, and are given only where an element's atoms differ by 0.05 e or more.", "A Bader charge is not an oxidation state: in a salt it's usually smaller, and in an alloy it also counts how the atoms share the space.", "Our own script averages the atoms' charges, and gives any maximum of the density on a bond between two like atoms of a non-metal or metalloid to those atoms.", "The remaining notes are on the crystal's structure and ground state.", "The gap in r²SCAN+rVV10 is typically 20 to 30% too narrow, by our tests."], "caution": "The crystal's structure or ground state is in some doubt; see the notes after the results.", "structure": {"cell": {"a": 5.808, "b": 8.194, "c": 10.039, "alpha": 72.94, "beta": 76.57, "gamma": 71.22}, "sites": [["K", "2i", 0.1904, 0.2036, 0.7125], ["Na", "2i", 0.2645, 0.8768, 0.5531], ["H", "1a", 0, 0, 0], ["H", "1h", 0.5, 0.5, 0.5], ["H", "2i", 0.0928, 0.5966, 0.6584], ["H", "2i", 0.2002, 0.3861, 0.0022], ["H", "2i", 0.412, 0.6375, 0.8305], ["H", "2i", 0.3655, 0.558, 0.0981], ["H", "2i", 0.4351, 0.2019, 0.0668], ["C", "2i", 0.0892, 0.1518, 0.107], ["C", "2i", 0.2143, 0.3456, 0.2229], ["C", "2i", 0.2431, 0.275, 0.0933], ["C", "2i", 0.2517, 0.1899, 0.354], ["C", "2i", 0.4079, 0.533, 0.3073], ["C", "2i", 0.4046, 0.451, 0.1916], ["O", "2i", 0.0259, 0.5385, 0.7525], ["O", "2i", 0.0421, 0.8975, 0.7818], ["O", "2i", 0.1114, 0.1044, 0.9919], ["O", "2i", 0.0817, 0.1971, 0.4588], ["O", "2i", 0.3541, 0.6947, 0.2919], ["O", "2i", 0.4451, 0.0663, 0.349], ["O", "2i", 0.4796, 0.419, 0.4222]], "relaxed_in": "r²SCAN+rVV10", "starting_structure": "a measured one from the Crystallography Open Database"}, "values": {"mean_charges_e": {"K": 0.89, "Na": 0.9, "H": 0.25, "C": 0.94, "O": -1.27}, "charges_of_unlike_sites_e": {"H1": 0.65, "H2": 0.65, "H3": 0.6, "H4": 0.06, "H5": 0.07, "H6": 0.04, "H7": 0.07, "C1": 1.72, "C2": 0.53, "C3": -0.01, "C4": 1.75, "C5": 1.68, "C6": -0.01, "O1": -1.17, "O2": -1.29, "O3": -1.28, "O4": -1.31, "O5": -1.26, "O6": -1.32, "O7": -1.28}, "mean_basin_volumes_Å3": {"K": 19.6, "Na": 8.3, "H": 4.9, "C": 5.9, "O": 16.9}}, "ground_state": {"method": "r²SCAN+rVV10", "program": "our DFT code", "energy_above_hull_meV_per_atom": 121, "magnetic_order": "none"}, "notes_on_the_results": {"notes": ["The remaining notes are on the crystal's structure and ground state.", "Its volume ends 5% smaller than in the measured structure from which it began."]}, "run_times": {"this_property": ["Our DFT code, r²SCAN+rVV10 single point with Bader charges (42 atoms, 105 k-points): 40 s on 16 vCPUs (AMD EPYC)."]}}